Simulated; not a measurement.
{"what": "The passage of one Au atom through monolayer h-BN with a 21.8° tilt boundary of pentagons and heptagons, with B–B bonds.", "series": ["Metals through monolayer h-BN with a 21.8° tilt boundary of pentagons and heptagons, with B–B bonds (the metal changes)", "Au through openings in monolayer h-BN (the opening changes)"], "method": "Plane-wave PAW DFT in our DFT code, with a smooth cutoff about 510 eV, Gaussian smearing of 0.01 eV, a dipole correction and a search for lower electronic states at each minimum and top. Structures, and every value that names no other method, are from r²SCAN+rVV10 on Γ alone, at its own lattice constant. The values of HSE06+rVV10, rev-vdW-DF2, RPBE are single points at those structures, and not their own minima or saddles. HSE06's rVV10 has our DFT code's own fitted damping. RPBE has no dispersion. VASP 6.6.1 repeated r²SCAN+rVV10's single points with its own PAW datasets, at 600 eV. The periodic cell is neutral, with one guest, and the sheet free-standing, with no substrate, metal film or field. Energies are static, with no zero-point or thermal terms, and with collinear spin and no spin–orbit coupling.", "search": "The learned potential PET-MAD-S 1.6 proposed the structures: it dropped the atom on up to ten spots of each face (or of one, where they're alike) and put it at 16 random places in the sheet, all within 2.3 Å of the defect's middle, and relaxed 8 ways through, of which 2 had their minima relaxed in DFT. The minima and tops given here were then relaxed in r²SCAN+rVV10, with every atom free and the cell fixed, the tops by a climbing elastic band. The atom was also dropped into the widest channel in r²SCAN+rVV10 itself. The path is the lowest over all those hops, which may be joined through copies by symmetry. Hops that looked far lower than the highest weren't climbed. No path was tried on which the atom stays behind in place of one of the sheet's, so a lower route may exist. Bands were split at their relaxed dips, which then count as stops.", "lab_check": "The barriers are unchecked, as we found no measured one for a metal's passage through a known opening. Against related measurements, mostly on supported sheets or bulk crystals, r²SCAN+rVV10 missed two of our marks. Taking a top under the free atom's energy plus 0.3 eV as passable, it gave 4 of 5 reported outcomes (3 of them inferred with DFT's help), but not the only one that was blocked, Au at bilayer silica. For K on graphene it gave a binding 46% (0.46 eV) stronger, and a height just over 7% lower, than those on graphite, against marks of 25% and 7%. It met our marks on 6 bond lengths in graphene's holes (1.2% off on average; 4 are EXAFS fits of N-doped carbon powders) and on adatoms' sites and magnetism (5 of 6 right, but not Co's site).", "known_errors": "The search can miss a lower path or minimum. A second one, with other random starts and twice the effort, moved 5 of 58 random cases' barriers by over 0.1 eV: one down by 0.4 eV (53%), and four up by 8 to 14%. Another learned potential led DFT to a barrier over 0.1 eV lower in 2 of 27 (by 4 to 5%), and to such a deeper minimum in 1 of 28 (by 7% of its binding). Cells about twice as large moved 10 barriers by 0.05 eV on average (1.5% of their mean, but 45% of the smallest), and their binding energies by up to 7%, though the cases that depend most on the k-mesh weren't among them. In 4 cases VASP, on the same structures, differed by up to 0.02 eV in the barrier (at most 8%) and up to 0.13 eV in the binding energy (29% of that one).", "definitions": "A minimum counts if the guest has pulled none of the sheet's atoms from its place and lies within 3.1 Å of the defect's axis, or else only where no other was found. A landing is the lowest such one that an atom dropped from that side relaxed into, which can lie within the sheet, or at which the proposed paths stopped at over 0.5 Å from the middle on that side, if the way from there has the same top. A barrier is the path's top over that landing, so it leaves out the energy to get away again afterwards. The binding energy is the free atom's and the empty sheet's, less that of the deepest minimum that counts, which needn't lie on the path. A height is over the sheet's middle plane, as that lies about the atom. The solid metal is fcc Au.", "empty_sheet": {"cell": "B48N48", "unstrained_lattice_constant_A": 2.499, "faces_are_alike": false, "widest_straight_channel_radius_to_the_nuclei_A": 1.59, "buckling_A": 2.13, "cell_moment_muB": {"r²SCAN+rVV10": 0.0, "HSE06+rVV10": 0.0, "rev-vdW-DF2": 0.0, "RPBE": 0.0, "r²SCAN+rVV10 in VASP": 0.0}, "highest_filled_and_lowest_empty_level_from_the_upper_vacuum_eV": {"r²SCAN+rVV10": [-5.38, -2.05], "HSE06+rVV10": [-5.95, -1.81]}, "about": "The cell holds two opposed boundaries, 9.7 Å apart, and its sides were relaxed before the guest came. The second has the other element's like bonds, and the levels can be its."}, "free_atom_moment_muB": {"r²SCAN+rVV10": 1.0, "HSE06+rVV10": 1.0, "rev-vdW-DF2": 1.0, "RPBE": 1.0, "r²SCAN+rVV10 in VASP": 1.0}, "energies": {"barrier_from_above_eV": {"r²SCAN+rVV10": 4.58, "HSE06+rVV10": 4.78, "rev-vdW-DF2": 4.58, "RPBE": 4.55, "r²SCAN+rVV10 in VASP": 4.6}, "barrier_from_below_eV": {"r²SCAN+rVV10": 4.58, "HSE06+rVV10": 4.79, "rev-vdW-DF2": 4.58, "RPBE": 4.54, "r²SCAN+rVV10 in VASP": 4.61}, "binding_energy_eV": {"r²SCAN+rVV10": 1.47, "HSE06+rVV10": 1.09, "rev-vdW-DF2": 1.3, "RPBE": 0.8, "r²SCAN+rVV10 in VASP": 1.42}, "top_over_the_free_atom_eV": {"r²SCAN+rVV10": 3.11, "HSE06+rVV10": 3.7, "rev-vdW-DF2": 3.28, "RPBE": 3.75, "r²SCAN+rVV10 in VASP": 3.19}, "deepest_minimum_over_the_solid_metal_eV": {"r²SCAN+rVV10": 2.35}, "top_over_the_solid_metal_eV": {"r²SCAN+rVV10": 6.92}, "deepest_minimum_over_an_adatom_on_the_perfect_sheet_eV": {"r²SCAN+rVV10": -0.93, "HSE06+rVV10": -0.77, "rev-vdW-DF2": -0.93, "RPBE": -0.99}, "top_over_an_adatom_on_the_perfect_sheet_eV": {"r²SCAN+rVV10": 3.65, "HSE06+rVV10": 4.02, "rev-vdW-DF2": 3.65, "RPBE": 3.56}}, "agreement": {"barrier_from_above": "The 4 functionals span 0.23 eV (5% of r²SCAN+rVV10's value), and agree on the sign.", "binding_energy": "The 4 functionals span 0.67 eV (46% of r²SCAN+rVV10's value), and agree on the sign.", "top_over_the_free_atom": "The 4 functionals span 0.64 eV (21% of r²SCAN+rVV10's value), and agree on the sign."}, "rates": {"about": "log₁₀ of the passages a second of an atom at the upper landing, by Arrhenius's law with an assumed, and not calculated, attempt frequency of 10¹³ per second. It leaves out getting away on the far side, and the atom's leaving by easier ways.", "at_100_C": {"r²SCAN+rVV10": -48.9, "HSE06+rVV10": -51.6, "rev-vdW-DF2": -48.9, "RPBE": -48.5, "spread_in_decades": 3.1}, "at_400_C": {"r²SCAN+rVV10": -21.3, "HSE06+rVV10": -22.8, "rev-vdW-DF2": -21.3, "RPBE": -21.1, "spread_in_decades": 1.7}}, "landing_from_above": {"height_A": 2.28, "nearest_neighbours_A": {"B": [2.2, 2.2]}, "guest_hirshfeld_moment_muB": 0.51, "guest_bader_charge_e": -0.28, "largest_move_of_a_sheet_atom_A": 0.25, "cell_moment_muB": {"r²SCAN+rVV10": 1.0, "HSE06+rVV10": 1.0, "rev-vdW-DF2": 1.0, "RPBE": 1.0, "r²SCAN+rVV10 in VASP": 1.0}, "highest_filled_and_lowest_empty_level_from_the_upper_vacuum_eV": {"r²SCAN+rVV10": [-5.02, -3.69], "HSE06+rVV10": [-5.13, -3.45]}}, "landing_from_below": {"height_A": -2.28, "nearest_neighbours_A": {"B": [2.2, 2.2]}, "guest_hirshfeld_moment_muB": 0.51, "guest_bader_charge_e": -0.28, "largest_move_of_a_sheet_atom_A": 2.29, "cell_moment_muB": {"r²SCAN+rVV10": 1.0, "HSE06+rVV10": 1.0, "rev-vdW-DF2": 1.0, "RPBE": 1.0, "r²SCAN+rVV10 in VASP": 1.0}, "highest_filled_and_lowest_empty_level_from_the_upper_vacuum_eV": {"r²SCAN+rVV10": [-4.93, -3.59], "HSE06+rVV10": [-5.08, -3.4]}}, "top_of_the_path": {"height_A": -0.39, "nearest_neighbours_A": {"B": [2.0, 2.06, 2.08], "N": [2.03]}, "guest_hirshfeld_moment_muB": 0.23, "guest_bader_charge_e": -0.38, "sheet_bonds_opened": ["B–B from 1.66 to 2.72 Å", "B–N from 1.52 to 3.39 Å"], "largest_move_of_a_sheet_atom_A": 2.53, "cell_moment_muB": {"r²SCAN+rVV10": 1.0, "HSE06+rVV10": 1.0, "rev-vdW-DF2": 1.0, "RPBE": 1.0, "r²SCAN+rVV10 in VASP": 1.0}, "highest_filled_and_lowest_empty_level_from_the_upper_vacuum_eV": {"r²SCAN+rVV10": [-4.69, -3.16], "HSE06+rVV10": [-5.13, -3.11]}, "energy_of_bending_the_sheet_alone_eV": 9.78}, "path": {"about": "From above to below, in r²SCAN+rVV10. Energies count from the landing from above, and the images' include the smearing's entropy.", "steps": [{"minimum_eV": 0.0, "height_A": 2.28, "nearest_neighbours_A": {"B": [2.2, 2.2]}}, {"hop": "climbed", "top_eV": 4.58, "images_height_A": [2.28, 1.66, 1.18, 1.07, 0.75, -0.39, -1.38, -2.32, -2.28], "images_eV": [0.0, 3.77, 3.8, 4.09, 4.38, 4.58, 4.27, 0.91, 0.0], "images_cell_moment_muB": [1.0, 1.0, 1.0, 1.0, 1.0, 1.0, 1.0, 1.0, 1.0]}, {"minimum_eV": 0.0, "height_A": -2.28, "nearest_neighbours_A": {"B": [2.2, 2.2]}}], "crosses_this_far_from_the_axis_A": 0.4, "higher_paths_tops_eV": [5.39]}, "structures": {"about": "Cartesian positions in Å, from r²SCAN+rVV10, of the guest and of 24 of the sheet's atoms about its way.", "cell": [[13.252, 0.0, 0.0], [0.0, 19.331, 0.0], [0.0, 0.0, 14.0]], "empty": ["N 2.84 1.18 1.08", "B 0.93 -3.14 0.40", "B 1.44 0.83 1.02", "B 1.44 -0.83 1.02", "N 0.45 -1.79 0.70", "B 3.67 0.00 1.03", "N 2.84 -1.18 1.08", "B 3.33 -2.42 0.64", "B -0.96 -1.41 0.66", "N -3.78 -1.18 1.08", "B -3.30 -2.42 0.64", "N -1.87 -2.55 0.48", "B -2.95 0.00 1.03", "N -1.51 0.00 0.80", "N -3.78 1.18 1.08", "B -3.30 2.42 0.64", "N -1.87 2.55 0.48", "B -1.41 3.88 0.17", "N 0.45 1.79 0.70", "B -0.96 1.41 0.66", "B 0.93 3.14 0.40", "N 0.00 4.20 0.11", "N 2.35 3.44 0.35", "B 3.33 2.42 0.64"], "landing_from_above": ["Au 0.86 -0.02 3.18", "N 2.86 1.18 1.17", "B 0.93 -3.12 0.33", "B 1.44 0.90 1.27", "B 1.44 -0.91 1.26", "N 0.45 -1.78 0.69", "B 3.68 0.00 1.10", "N 2.86 -1.18 1.16", "B 3.33 -2.40 0.62", "B -0.96 -1.40 0.65", "N -3.78 -1.18 1.09", "B -3.30 -2.41 0.62", "N -1.87 -2.54 0.43", "B -2.95 0.00 1.04", "N -1.52 0.00 0.80", "N -3.78 1.17 1.11", "B -3.30 2.41 0.65", "N -1.87 2.54 0.47", "B -1.41 3.87 0.15", "N 0.45 1.77 0.71", "B -0.96 1.40 0.67", "B 0.93 3.12 0.37", "N 0.00 4.17 0.06", "N 2.35 3.42 0.34", "B 3.33 2.40 0.65"], "landing_from_below": ["Au 0.86 0.00 -3.19", "N 2.86 1.18 -1.16", "B 0.93 -3.11 -0.35", "B 1.44 0.90 -1.27", "B 1.44 -0.90 -1.27", "N 0.45 -1.77 -0.71", "B 3.68 0.00 -1.09", "N 2.86 -1.18 -1.17", "B 3.33 -2.40 -0.63", "B -0.96 -1.40 -0.67", "N -3.78 -1.18 -1.11", "B -3.30 -2.41 -0.64", "N -1.87 -2.54 -0.46", "B -2.96 0.00 -1.05", "N -1.52 0.00 -0.81", "N -3.78 1.18 -1.10", "B -3.30 2.41 -0.63", "N -1.87 2.54 -0.45", "B -1.41 3.87 -0.13", "N 0.45 1.77 -0.71", "B -0.96 1.40 -0.67", "B 0.93 3.11 -0.35", "N 0.00 4.17 -0.04", "N 2.35 3.41 -0.31", "B 3.33 2.40 -0.63"], "top_of_the_path": ["Au -0.06 0.42 -0.63", "N 2.80 1.02 0.47", "B 0.90 -3.25 -1.40", "B 1.38 1.02 0.61", "B 1.35 -0.90 -1.32", "N 0.41 -1.92 -1.72", "B 3.55 0.03 -0.29", "N 2.74 -0.99 -0.98", "B 3.26 -2.34 -1.00", "B -1.10 -1.61 -1.76", "N -3.89 -1.12 -1.37", "B -3.40 -2.45 -1.43", "N -1.98 -2.74 -1.62", "B -2.95 -0.03 -1.22", "N -1.64 -0.27 -1.72", "N -3.61 1.14 -0.51", "B -3.17 2.31 0.22", "N -1.81 2.56 0.78", "B -1.36 3.93 1.03", "N 0.59 1.88 1.50", "B -0.71 1.67 0.91", "B 1.06 3.22 1.38", "N 0.05 4.25 1.25", "N 2.48 3.41 1.13", "B 3.39 2.31 0.75"]}, "run_times": ["relaxation with r²SCAN+rVV10 in our DFT code (2 atoms): 4 s on 8 vCPUs (AMD EPYC).", "starting structures, relaxed by the learned potential PET-MAD-S 1.6 (96 atoms): 117 s on 4 vCPUs (AMD EPYC).", "relaxation with r²SCAN+rVV10 in our DFT code (96 atoms): 33 s on 16 vCPUs (AMD EPYC).", "r²SCAN+rVV10 relaxations in our DFT code, with searches for lower electronic states, 11 runs (96 to 97 atoms): 25 to 197 s each on 16 vCPUs (AMD EPYC, Intel Xeon, Intel Xeon 6975P-C).", "a search for resting places and paths, by the learned potential PET-MAD-S 1.6 (97 atoms): 733 s on 8 vCPUs (Intel Xeon).", "r²SCAN+rVV10 climbing elastic band in our DFT code, with a search for lower electronic states at its top, 3 runs (97 atoms): 1,594 to 1,965 s each on 16 vCPUs (AMD EPYC, AMD EPYC 9755, Intel Xeon).", "single points in our DFT code, with searches for lower electronic states, by r²SCAN+rVV10, rev-vdW-DF2, RPBE, 5 runs (1 to 97 atoms): 49 to 318 s each on 16 vCPUs (AMD EPYC, AMD EPYC 9755, Intel Xeon, Intel Xeon 6975P-C).", "HSE06+rVV10 single point in our DFT code, started from r²SCAN+rVV10's, with searches for lower electronic states, 3 runs (1 to 97 atoms): 18 to 19 s each on one H200.", "HSE06+rVV10 single point in our DFT code, started from r²SCAN+rVV10's, with searches for lower electronic states, 2 runs (97 atoms): 22 to 32 s each on one H100.", "single points in our DFT code, with searches for lower electronic states, by r²SCAN+rVV10 (96 atoms): 291 s on 16 vCPUs (Intel Xeon 6975P-C).", "r²SCAN+rVV10 relaxation of the solid metal in our DFT code (1 atoms): 14 s on 8 vCPUs (AMD EPYC)."]}